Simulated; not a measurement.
{"formula": "Zr2PdZn", "space_group": "P4/mmm", "property": "relaxed structure and formation energy", "method": {"name": "r²SCAN", "program": "dft", "known_error": "On alloys and other crystals with few anions or none in our tests, it missed measured formation enthalpies by 0.05 eV per atom and volumes by 1.5% on average. Its competing phases and elements may have used any of our builds. Put on one zero, their energies agreed within 0.13 meV per atom in nine of ten, but about one magnetic run in fifty ended in another state."}, "notes": ["A learned potential took the relaxation's first steps, and DFT finished it. No distortion of lower symmetry was looked for, except any that an order of spins or orbitals brings, so the crystal may be unstable against one.", "The hull is built from a list of measured and predicted phases of these elements, in the same method. Most of those were relaxed by a learned potential and then loosely by DFT, which in a few left the potential's cell as it was.", "In our tests the cohesive energies of 22 transition metals missed by 0.4 eV per atom on average, and a compound carries its elements' errors in proportion.", "The states at the Fermi level are averaged over about 0.1 eV.", "The formation energy is relative to ω-Zr (lower in r²SCAN than its usual form), fcc Pd (ferromagnetic in r²SCAN, unlike the real metal; the moments lower that metal by about 10 meV per Pd atom) and hcp Zn.", "Our list of phases has no other structure of this formula, so none was compared."], "caution": "Some of these results are doubtful; see the notes after them.", "values": {"formation_energy_eV_per_atom": -0.427, "energy_above_hull_meV_per_atom": 74, "cohesive_energy_eV_per_atom": 4.67, "band_gap_eV": 0.0, "states_at_fermi_level_per_eV_per_atom": 0.66, "unenhanced_sommerfeld_coefficient_mJ_per_K2_per_mol_of_atoms": 1.56, "density_g_per_cm3": 7.94, "volume_Å3_per_atom": 18.51, "magnetic_order": "antiferromagnetic", "kind_of_order_is_decided_in_this_method": false, "net_moment_μB_per_formula_unit": 0.0, "dimensions_of_bonding": 3, "is_polar": false, "nearest_neighbours_Å": {"Zr–Pd": 2.9, "Zr–Zn": 2.9}, "neighbours": {"Zr": "4 Pd at 2.90 Å, 4 Zn at 2.90 Å and 6 Zr (4 at 3.17 and 2 at 3.69 Å)", "Pd": "8 Zr at 2.90 Å and 4 Zn at 3.17 Å [cuboctahedron]", "Zn": "8 Zr at 2.90 Å and 4 Pd at 3.17 Å [cuboctahedron]"}, "shortest_distances_of_other_pairs_Å": {"Pd–Pd": 3.69, "Zn–Zn": 3.69}, "lowest_mixture_of_other_formulas": [{"formula": "ZrPd", "space_group": "Cmcm", "share_of_atoms": 0.5, "formation_energy_eV_per_atom": -0.68, "structure_is_from": "the Materials Project"}, {"formula": "ZrZn", "space_group": "Pm-3m", "share_of_atoms": 0.5, "formation_energy_eV_per_atom": -0.322, "structure_is_from": "the Materials Project"}], "energy_above_that_mixture_meV_per_atom": 74}, "structure": {"cell": {"a": 4.481, "c": 3.688}, "sites": [["Zr", "2e", 0, 0.5, 0.5], ["Pd", "1a", 0, 0, 0], ["Zn", "1c", 0.5, 0.5, 0]], "relaxed_in": "r²SCAN", "before_relaxation": {"source": "a calculated one from the Alexandria database", "space_group": "P4/mmm", "cell": {"a": 4.381, "c": 3.884}, "sites": [["Zr", "2e", 0, 0.5, 0.5], ["Pd", "1a", 0, 0, 0], ["Zn", "1c", 0.5, 0.5, 0]]}}, "notes_on_the_results": {"notes": ["The magnetic order is undecided, since the lowest states are too close to rank with confidence. Only some starts reach its moments, and DFT often gives such a metal moments that the real one lacks, so this one's may not be real."]}, "run_times": {"relaxation_and_ground_state": ["The learned potential PET-MAD, first guess at the structure, which DFT may not use (4 atoms): 16 s on 4 vCPUs (AMD EPYC).", "r²SCAN single point, 10 runs: from 8 s (4 atoms, 150 k-points, spin-polarised) to 53 s (8 atoms, 216 k-points, spin-polarised, light settings) on 4 vCPUs, summing to 3.6 min.", "r²SCAN single point (8 atoms, 1,440 k-points, spin-polarised): 49 s on 16 vCPUs (Intel Xeon).", "r²SCAN relaxation (4 atoms, 490 k-points, 5 steps): 12 s on 4 vCPUs (Intel Xeon).", "r²SCAN relaxation, 7 runs: from 9 s (4 atoms, 2,880 k-points, 6 steps) to 40 s (8 atoms, 1,440 k-points, spin-polarised, 6 steps) on 16 vCPUs, summing to 2.6 min.", "r²SCAN single point with band energies (8 atoms, 1,440 k-points, bands at 160 k-points, spin-polarised): 20 s on 16 vCPUs (AMD EPYC).", "Together these used 77 vCPU-minutes."]}}